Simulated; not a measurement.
{"material": "amorphous Ge₂₈Sb₁₀Se₆₂", "family": "selector and phase-change alloys", "design": {"base": "Se", "second": "Sb", "second_percent": 10, "third": "Ge", "third_percent": 28, "fourth": null, "fourth_percent": 0}, "nominal_atomic_percent": {"Ge": 28.0, "Sb": 10.0, "Se": 62.0}, "method": "One cell of this glass, which learned potentials quenched from the melt and DFT then relaxed. One cell's values scatter about the glass's. The melts were cooled under a load, which was chosen to bring six trial glasses near their measured densities. So fast a quench leaves more disorder than a real glass has, and the composition may really crystallise or unmix. VASP then calculated the cells in r²SCAN+rVV10 at one k-point, without spin. A cell counts as relaxed if no force is over 0.15 eV/Å. A learned potential proposes how the ions follow a strain or a field, and directions in which it slides are pinned. That can leave one cell's modulus a fifth too high. The moduli are Voigt's averages, an upper bound. Neighbours are counted within 0.4 Å of the sum of their covalent radii but not across four-membered rings, and their means are over the atoms. The mean bond length averages each kind of bond's median. The formation energy is from the elements' crystals and molecules, whose runs had their own cutoff and k-meshes, with no correction. The electrons' responses are plain r²SCAN's. The spectrum is of independent electrons on a finer mesh, with the empty bands raised by HSE06's shift. Tauc's line is fitted where α is 100,000 to 400,000 per cm. The index is at 1550 nm, from that spectrum alone. The index leaves out the defects' absorption, below the Tauc gap or under 0.25 eV in r²SCAN. A nearly gapless cell's index can be a fifth from the others'.", "check_against_measurements": {"summary": "Against measurements on chalcogenide films and glasses, this method's mean error, and its root-mean-square error in a change, were: density 3% low and 4% (32 cases, and 1 with no value); Young's modulus 14% low and 20% (32 cases); index 7% high and 11% (18 cases); dielectric constant κ 4% high and 24% (8 cases, and 2 with no value); Tauc gap 22% low and 29% (27 cases). Over amorphous materials of all sorts, they were 1% high and 2% for 50 bond lengths, and 1% high and 13% for 53 coordination numbers. Between like materials the Tauc gap did no better than predicting no change. There were too few cases to judge dielectric constant κ. No formation energy or thermal conductivity was compared.", "properties": {"density": {"bar": "met", "least_change_taken_as_resolved": "10%"}, "Young's modulus": {"bar": "missed, with an error in a change of 20%, against a bar of 13% and 44% for predicting no change", "least_change_taken_as_resolved": "22%"}, "refractive index": {"bar": "missed, with an error in a change of 11%, against a bar of 3.5% and 22% for predicting no change", "least_change_taken_as_resolved": "13%"}, "mean bond length": {"bar": "missed, with an error in a change of 2.7% among films, against a bar of 2% and 22% for predicting no change", "least_change_taken_as_resolved": "4%"}, "mean coordination number": {"bar": "missed, with an error in a change of 13% (15% among films), against a bar of 10% and 69% for predicting no change", "least_change_taken_as_resolved": "17%"}}, "failed": {"Tauc gap, between like materials": "an error in a change of 29%, against a bar of 9% and 24% for predicting no change"}}, "atoms_in_the_cell": {"Ge": 28, "Sb": 10, "Se": 62}, "density_g_per_cm3": 4.481, "youngs_modulus_gpa": 15.469, "mean_coordination": 2.66, "mean_bond_length_angstrom": 2.449, "formation_energy_ev_per_atom": -0.2, "bulk_modulus_gpa": 13.216, "shear_modulus_gpa": 5.927, "failures": [], "structure_from_the_learned_potential": {"cubic_cell_side_angstrom": 14.454, "positions_angstrom": {"Ge": [[4.077, 8.007, 13.951], [10.872, 1.357, 8.847], [5.565, 7.177, 7.142], [3.334, 0.068, 8.537], [11.341, 1.04, 3.297], [9.381, 12.229, 13.528], [5.067, 2.044, 13.971], [2.302, 9.191, 11.719], [4.787, 3.392, 6.599], [7.81, 13.585, 1.779], [4.318, 2.173, 10.521], [12.542, 4.526, 13.793], [11.291, 13.557, 10.872], [0.274, 0.305, 2.868], [3.472, 14.099, 1.501], [0.291, 7.174, 4.852], [13.986, 11.315, 11.417], [7.726, 10.386, 7.528], [12.933, 11.982, 3.155], [11.303, 4.548, 7.599], [7.097, 9.474, 0.525], [9.023, 6.39, 14.365], [1.038, 2.042, 9.942], [5.859, 12.633, 6.873], [10.557, 5.695, 11.048], [12.396, 4.434, 4.205], [3.667, 7.115, 4.906], [9.532, 11.623, 2.242]], "Sb": [[1.38, 10.469, 3.959], [5.171, 3.813, 2.801], [3.544, 14.233, 4.889], [9.65, 7.481, 8.026], [2.115, 5.315, 13.011], [0.515, 2.614, 0.803], [9.742, 14.091, 5.944], [13.285, 8.338, 10.233], [0.943, 5.189, 6.568], [9.763, 7.36, 2.987]], "Se": [[8.19, 9.561, 2.677], [12.858, 5.433, 11.423], [1.888, 11.501, 11.714], [13.238, 13.42, 12.206], [4.147, 12.45, 3.059], [3.378, 1.681, 2.903], [2.817, 3.882, 9.98], [13.583, 2.31, 13.175], [10.841, 10.905, 0.364], [6.108, 2.668, 11.966], [10.032, 9.98, 7.315], [9.223, 14.431, 14.351], [4.662, 8.915, 11.845], [4.881, 14.135, 14.077], [12.292, 6.678, 7.509], [4.914, 9.153, 1.382], [9.001, 0.79, 3.58], [4.42, 5.692, 14.157], [0.419, 5.276, 0.614], [6.027, 0.166, 5.583], [14.394, 9.302, 5.818], [3.572, 12.35, 7.559], [9.517, 4.501, 9.233], [13.453, 10.818, 9.199], [5.455, 1.191, 8.696], [5.907, 5.078, 8.071], [6.467, 10.78, 5.551], [12.941, 6.605, 3.391], [10.339, 1.261, 11.15], [3.296, 8.032, 7.047], [2.105, 7.61, 3.193], [12.486, 13.977, 1.762], [14.316, 3.373, 5.062], [11.051, 7.288, 0.751], [2.69, 2.651, 13.602], [1.455, 7.798, 10.063], [12.127, 0.632, 5.47], [1.707, 8.264, 13.879], [2.843, 0.258, 10.907], [8.027, 5.719, 1.959], [7.359, 12.435, 8.683], [10.358, 4.214, 5.416], [9.3, 4.63, 12.812], [3.116, 4.787, 5.09], [12.703, 2.819, 8.348], [11.772, 13.617, 8.528], [6.008, 7.322, 4.755], [1.257, 13.752, 0.827], [0.119, 12.767, 4.726], [6.783, 8.525, 8.718], [11.863, 3.148, 2.242], [6.73, 2.669, 1.075], [9.77, 11.787, 11.24], [6.62, 3.397, 4.785], [14.129, 10.328, 1.961], [10.942, 11.311, 4.206], [7.082, 11.614, 13.996], [8.943, 1.607, 7.476], [10.033, 7.981, 10.562], [1.565, 1.204, 7.557], [13.183, 9.443, 12.611], [7.742, 8.03, 13.235]]}}, "structure_relaxed_by_dft": {"cubic_cell_side_angstrom": 14.453, "positions_angstrom": {"Ge": [[3.734, 7.816, 13.926], [10.978, 1.399, 8.995], [5.9, 7.187, 6.809], [3.284, 0.047, 8.478], [11.537, 1.013, 3.491], [9.11, 12.301, 13.621], [4.824, 2.562, 14.206], [2.101, 8.914, 11.533], [4.785, 3.5, 6.076], [7.12, 0.208, 1.36], [4.277, 2.188, 10.53], [12.24, 4.512, 13.976], [11.34, 13.551, 11.031], [0.437, 0.145, 2.965], [3.587, 14.197, 1.556], [0.563, 7.188, 4.62], [14.003, 11.257, 11.352], [7.656, 10.355, 7.696], [12.792, 11.895, 3.193], [11.296, 4.598, 7.794], [6.857, 9.379, 0.445], [9.057, 6.31, 0.052], [0.951, 1.765, 10.17], [5.947, 12.702, 6.84], [10.415, 5.707, 11.18], [12.623, 4.4, 4.511], [4.309, 7.186, 3.724], [9.054, 11.828, 2.573]], "Sb": [[1.407, 10.382, 3.476], [6.296, 4.294, 2.663], [3.827, 0.324, 4.897], [9.36, 7.454, 8.14], [1.909, 5.026, 12.95], [0.315, 2.471, 0.769], [9.918, 14.041, 6.103], [12.991, 8.277, 10.307], [1.71, 5.427, 6.269], [9.89, 7.822, 3.016]], "Se": [[7.76, 9.365, 2.649], [12.718, 5.44, 11.629], [1.935, 11.273, 11.458], [13.401, 13.395, 12.215], [4.172, 12.691, 3.308], [3.692, 1.832, 2.732], [2.603, 3.763, 10.031], [12.882, 2.109, 13.541], [10.54, 11.239, 0.682], [5.967, 2.75, 12.0], [9.956, 9.949, 7.658], [8.894, 0.148, 14.07], [4.411, 8.324, 11.707], [5.021, 14.408, 14.143], [12.046, 6.809, 7.574], [4.543, 9.422, 1.033], [9.249, 0.604, 3.706], [4.018, 5.522, 0.057], [0.163, 5.113, 0.539], [6.38, 0.227, 5.62], [0.297, 9.318, 5.59], [3.612, 12.436, 7.322], [9.447, 4.452, 9.342], [13.279, 10.726, 9.187], [5.298, 1.365, 8.537], [5.348, 5.129, 7.851], [6.675, 10.836, 5.584], [12.952, 6.547, 3.58], [10.358, 1.255, 11.275], [3.89, 8.168, 5.978], [1.989, 7.604, 2.751], [12.597, 13.962, 1.868], [0.08, 3.493, 5.56], [10.898, 7.68, 0.572], [2.134, 2.419, 13.284], [1.136, 7.621, 9.864], [12.346, 0.544, 5.64], [1.396, 8.239, 13.743], [2.95, 0.122, 10.885], [8.846, 5.448, 2.3], [7.276, 12.449, 8.779], [10.541, 4.057, 5.594], [9.228, 4.547, 12.932], [3.38, 4.841, 4.345], [12.764, 2.935, 8.602], [11.918, 13.662, 8.71], [7.822, 7.14, 5.505], [1.407, 13.637, 0.867], [0.123, 12.568, 4.638], [6.554, 8.507, 8.782], [12.093, 3.125, 2.526], [7.389, 2.734, 0.874], [9.813, 11.788, 11.4], [6.977, 3.327, 4.847], [13.796, 10.269, 1.82], [10.828, 11.21, 4.291], [6.879, 11.45, 13.778], [9.068, 1.582, 7.607], [9.857, 7.949, 10.847], [1.297, 0.957, 7.733], [13.099, 9.503, 12.647], [7.229, 7.464, 13.557]]}}, "run_times": ["melt and quench on a learned NEP in LAMMPS, and an anneal on PET-MAD-S 1.6, 6 runs (100 atoms): 670 to 726 s each on 4 vCPUs (Intel Xeon).", "r²SCAN+rVV10 relaxation in VASP, 6 runs (100 atoms): 1,303 to 2,041 s each on 16 vCPUs (AMD EPYC).", "r²SCAN response to a field in VASP, 4 runs (100 atoms): 1,298 to 1,922 s each on 16 vCPUs (AMD EPYC, Intel Xeon).", "r²SCAN+rVV10 force constants in VASP, 4 runs (100 atoms): 630 to 994 s each on 16 vCPUs (AMD EPYC, Intel Xeon).", "r²SCAN+rVV10 elastic constants in VASP, 6 runs (100 atoms): 740 to 1,706 s each on 16 vCPUs (AMD EPYC, Intel Xeon).", "HSE06 levels in VASP, 4 runs (100 atoms): 155 to 251 s each on 16 vCPUs (AMD EPYC, Intel Xeon).", "r²SCAN optical spectrum in VASP, 4 runs (100 atoms): 351 to 763 s each on 16 vCPUs (AMD EPYC, Intel Xeon)."]}